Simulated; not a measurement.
{"formula": "Rb2PbHg2Se4", "space_group": "C2/m", "property": "relaxed structure and formation energy", "method": {"name": "r²SCAN+rVV10", "program": "our DFT code"}, "notes": ["A learned potential took the relaxation's first steps, and DFT finished it. No distortion of lower symmetry was looked for, except any that an order of spins or orbitals brings, so the crystal may be unstable against one.", "The values with spin–orbit coupling rest on a further run, with no atom moved. All the others leave it out. In our tests on six compounds, our DFT code and VASP differed by 0.01 eV per atom on average in the coupling's effect on the formation energy.", "The hull is built from a list of measured and predicted phases of these elements, in the same method. Most of those were relaxed by a learned potential and then loosely by DFT, which in a few left the potential's cell as it was.", "Without spin–orbit coupling, which lowers free atoms of Tl, Pb, Bi and Po, the cohesive energy is too high.", "A label such as Se1 counts that element's sites, in the structure's order.", "Our list of phases has no other structure of this formula, so none was compared.", "Without spin–orbit coupling, a narrow gap in r²SCAN+rVV10 of a compound of Sb, Te, Hg or Tl can be too wide as well as too narrow."], "structure": {"cell": {"a": 16.509, "b": 4.389, "c": 8.088, "beta": 109.53}, "sites": [["Rb", "4i", 0.1278, 0, 0.555], ["Pb", "2a", 0, 0, 0], ["Hg", "4i", 0.3352, 0, 0.0121], ["Se", "4i", 0.2073, 0, 0.1939], ["Se", "4i", 0.4837, 0, 0.2556]], "relaxed_in": "r²SCAN+rVV10", "before_relaxation": {"source": "a calculated one from the Alexandria database", "space_group": "C2/m", "cell": {"a": 16.887, "b": 4.471, "c": 8.23, "beta": 109.31}, "sites": [["Rb", "4i", 0.1274, 0, 0.5545], ["Pb", "2a", 0, 0, 0], ["Hg", "4i", 0.3355, 0, 0.0126], ["Se", "4i", 0.2061, 0, 0.1901], ["Se", "4i", 0.4829, 0, 0.2535]]}}, "values": {"formation_energy_eV_per_atom": -0.769, "energy_above_hull_meV_per_atom": 16, "cohesive_energy_eV_per_atom": 2.66, "band_gap_eV": 1.03, "gap_is_direct": false, "least_direct_gap_eV": 1.54, "density_g_per_cm3": 6.59, "volume_Å3_per_atom": 30.68, "magnetic_order": "none", "formation_energy_with_spin_orbit_eV_per_atom": -0.749, "band_gap_with_spin_orbit_eV": 1.03, "least_direct_gap_with_spin_orbit_eV": 1.46, "dimensions_of_bonding": 3, "is_polar": false, "nearest_neighbours_Å": {"Hg–Se": 2.58, "Pb–Se": 3.09, "Rb–Se": 3.53}, "neighbours": {"Rb": "7 Se (4 at 3.53, 2 at 3.56 and 1 at 3.58 Å)", "Pb": "6 Se (4 at 3.09 and 2 at 3.25 Å) and 4 Hg at 3.52 Å [PbSe₆ octahedron]", "Hg": "4 Se (1 at 2.58, 2 at 2.70 and 1 at 2.95 Å), 2 Hg at 3.52 Å and 2 Pb at 3.52 Å [HgSe₄ tetrahedron, uneven bonds, angles 103 to 117°]", "Se1": "3 Hg (2 at 2.70 and 1 at 2.95 Å), 1 Pb at 3.25 Å and 3 Rb (2 at 3.56 and 1 at 3.58 Å)", "Se2": "1 Hg at 2.58 Å, 2 Pb at 3.09 Å and 4 Rb at 3.53 Å"}, "lowest_mixture_of_other_formulas": [{"formula": "Rb2Hg3Se4", "space_group": "Ibam", "share_of_atoms": 0.5, "formation_energy_eV_per_atom": -0.714, "structure_is_from": "the Materials Project"}, {"formula": "Rb2HgSe2", "space_group": "Pbam", "share_of_atoms": 0.278, "formation_energy_eV_per_atom": -1.003, "structure_is_by_analogy": true}, {"formula": "PbSe", "space_group": "Fm-3m", "share_of_atoms": 0.222, "formation_energy_eV_per_atom": -0.669, "structure_is_from": "the Materials Project"}], "energy_above_that_mixture_meV_per_atom": 16}, "notes_on_the_results": {"notes": ["Through its 6 Se, Pb shares edges with 2 Pb and 4 Hg, and corners with 2 Hg. Through its 4 Se, Hg shares edges with 2 Pb and 2 Hg, and corners with 1 Pb and 2 Hg (Hg–Se–Hg 109°). That count leaves out Rb.", "The formation energy is relative to bcc Rb, fcc Pb, solid Hg and trigonal Se.", "No moments survive from a start with parallel spins.", "The band gap is indirect, from a point near k = (1, 0.2, −0.5) to Γ. The least direct gap lies at Γ. Here k is in the reciprocal axes of the conventional cell."], "on_the_method": {"known_error": "On compounds with a large volume per atom in our tests, it missed measured formation enthalpies by 0.06 eV per atom and volumes by 1.7% on average. Its competing phases and elements may have used any of our builds. Put on one zero, their energies agreed within 0.13 meV per atom in nine of ten, but about one magnetic run in fifty ended in another state."}}, "run_times": {"relaxation_and_ground_state": ["The learned potential PET-MAD, first guess at the structure, which DFT may not use (9 atoms): 9 s on 4 vCPUs (Intel Xeon).", "Our DFT code, r²SCAN+rVV10 single point, 2 runs (9 atoms): 13 s (24 k-points) and 20 s (36 k-points, spin-polarised) on 4 vCPUs (Intel Xeon).", "Our DFT code, r²SCAN+rVV10 single point (9 atoms, 160 k-points): 10 s on 16 vCPUs (Intel Xeon).", "Our DFT code, r²SCAN+rVV10 relaxation (9 atoms, 36 k-points, 6 steps): 13 s on 16 vCPUs (Intel Xeon).", "Our DFT code, r²SCAN+rVV10 single point with band energies (9 atoms, 36 k-points, bands at 86 k-points): 16 s on 16 vCPUs (Intel Xeon).", "Our DFT code, r²SCAN+rVV10 single point with band energies (9 atoms, 36 k-points, bands at 27 k-points): 20 s on 4 vCPUs (Intel Xeon).", "Our DFT code, r²SCAN+rVV10+SOC single point with band energies (9 atoms, 24 k-points, bands at 13 k-points): 12 s on 16 vCPUs (Intel Xeon).", "Together these used 18 vCPU-minutes."]}}